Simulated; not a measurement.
{"material": "amorphous SiO₂/largely crystalline HfO₂ with an oxide layer of 50% B and 50% Ce", "family": "dipole layers between amorphous silica and largely crystalline hafnia", "design": {"dopant": "B", "codopant": "Ce", "share": 50}, "added_cations_1e14_per_cm2": {"B": 3.63, "Ce": 3.63}, "method": "Learned potentials made this structure. NEP89 quenched the two films, and PET-MAD relaxed them, and then, with every mass set to 25 u, melted the middle of the stack at 5000 K, held it at 3200 K for 4.5 ps, cooled it to 1400 K in 9 ps and then to 100 K, and relaxed it. r²SCAN at 500 eV (PAW, Γ point, dipole correction) then relaxed it for up to 12 steps, towards 0.12 eV/Å. Atoms tagged 0 stayed where the potentials put them, and those tagged 2 moved as one body. The undoped stacks' and crystalline oxides' values were calculated beforehand in the DFT code, with the same PAW files. A threshold shift is the vacuum step of a blank, which is the same stack with a layer of HfO₂, less this stack's.", "check_against_measurements": "This method missed its check: for six elements, differences between mean shifts were 0.32 V off, where 0.25 was allowed and predicting no change gives 0.44. That supports a large change's direction, and not its size. The other quantities are unchecked. No measured shift was compared for B. No measured shift was compared for Ce.", "limits": "There is no silicon channel, gate metal or fixed charge, and the layer was put at the interface by hand. The potentials have no explicit long-range electrostatics. PET-MAD's energies favour large dipoles more than r²SCAN's do, so it probably exaggerates differences between layers. The slab's free faces can set its gap. The melt's height is fixed by an assumed volume for each oxide, which the added thickness mostly repeats.", "note": "This is one small glass. Its step scatters from glass to glass by 0.6 to 1.2 V, depending on the layer, so only the mean of many is a prediction. A state's shares are as the DFT code divides it among the atoms, and another division would give other shares.", "zero_of_the_shifts": "The blank only adds HfO₂ to HfO₂, which should shift nothing, yet its vacuum step lies 0.26 ± 0.05 V from that of the stack with no layer, for an unknown cause. So the zero of these shifts is unsure by about that much, and those from the blank were mostly more negative than the measured ones.", "threshold_shift_of_all_cells_V": {"mean": -0.518, "standard_error": 0.064, "cells": 124, "mean_from_the_stack_with_no_layer": -0.257}, "r2SCAN": {"vacuum_step_hafnia_less_silica_eV": -1.713, "slab_gap_eV": 1.205, "highest_filled_state_shares": {"O": 0.95, "Si": 0.0, "Hf": 0.04, "Ce": 0.01, "B": 0.0}, "lowest_empty_state_shares": {"O": 0.04, "Si": 0.0, "Hf": 0.0, "Ce": 0.96, "B": 0.0}, "threshold_shift_V": 0.069, "largest_force_left_eV_per_angstrom": 0.11, "dopants": {"B": {"effective_coordination_number": 2.98, "oxygen_bond_angstrom": 1.373, "share_of_its_oxygens_on_Si": 0.27, "share_of_its_oxygens_on_Hf": 0.45}, "Ce": {"effective_coordination_number": 4.79, "oxygen_bond_angstrom": 2.224, "share_of_its_oxygens_on_Si": 0.06, "share_of_its_oxygens_on_Hf": 0.82}}, "Si_O_Si_bridges": 46, "oxygens_on_one_Si": 4, "O_O_bonds": 0}, "structure_from_the_learned_potentials": {"cell_angstrom": [10.5, 10.5, 29.0], "elements": "O Si Si O O Si Si O O Si O O Si O O O O O Si O O O O O O O O O Si O O Si O O O Si Si O O O Si O O O Si O O Si O O Si Si Si O Si O O O O Si O O Si Si Si O Si Si O O O O O O Hf O Hf Hf O O O O Hf Hf O Hf O O O O O O Hf Hf O O Hf Hf O O Hf O O Hf Hf O O O O Hf Hf O O Hf O O Hf O O O O O Hf O O Hf O Hf O Hf O O O O Hf O O O Hf O O O O Hf O Ce B B B O B Ce Ce O O O O O O O O O O O O Ce", "tags": "0111010000010110100011110101010100000000111101111010001110010101110110011122112221212211122212112211221222211112112111221212121112222212112211211111111111111111111111", "positions_angstrom": [[0.079, 10.281, 7.559], [8.371, 3.151, 11.402], [7.012, 5.644, 10.651], [0.964, 3.551, 9.693], [1.404, 2.57, 7.355], [6.873, 3.212, 8.99], [5.028, 10.358, 6.923], [2.867, 2.865, 5.245], [10.083, 4.404, 7.579], [9.795, 4.608, 5.967], [2.537, 8.238, 8.327], [8.238, 2.855, 9.799], [1.362, 2.436, 5.734], [3.665, 9.449, 15.213], [4.364, 0.313, 10.768], [9.0, 10.304, 5.4], [7.718, 7.005, 10.159], [5.268, 10.115, 8.502], [1.043, 3.939, 8.155], [8.203, 4.44, 5.616], [8.613, 9.114, 8.906], [5.656, 6.095, 11.427], [1.789, 2.008, 11.774], [0.818, 9.019, 10.087], [4.459, 1.349, 6.62], [0.227, 0.11, 12.372], [0.972, 0.906, 5.343], [4.581, 8.155, 10.098], [0.024, 10.211, 5.921], [2.042, 4.603, 11.737], [4.045, 9.175, 6.39], [4.643, 1.919, 10.679], [6.815, 3.069, 7.399], [0.403, 8.743, 5.4], [2.076, 5.134, 7.76], [9.358, 0.05, 8.611], [3.682, 5.298, 7.982], [0.218, 3.483, 5.207], [10.279, 6.094, 5.517], [7.656, 1.917, 5.28], [4.33, 6.691, 10.713], [7.987, 4.733, 11.569], [7.382, 2.278, 12.336], [3.447, 2.858, 10.132], [0.621, 7.326, 6.14], [3.903, 5.617, 9.56], [5.015, 2.392, 12.177], [5.189, 9.636, 10.023], [6.671, 9.476, 10.662], [2.228, 7.192, 5.93], [10.294, 9.848, 11.035], [4.264, 2.882, 6.091], [7.805, 0.562, 6.145], [8.265, 0.832, 7.69], [0.404, 1.725, 12.535], [5.805, 2.175, 9.599], [6.576, 4.773, 9.346], [6.435, 10.212, 6.141], [4.238, 3.925, 7.348], [1.686, 6.17, 11.541], [4.31, 6.599, 7.228], [1.148, 6.522, 10.041], [3.308, 7.849, 6.938], [2.063, 3.275, 10.84], [1.13, 7.808, 9.029], [9.824, 0.59, 10.039], [7.058, 3.302, 5.828], [7.968, 8.582, 10.296], [6.053, 1.768, 14.208], [5.545, 3.432, 5.211], [0.199, 7.421, 7.725], [9.836, 2.739, 11.875], [9.766, 7.288, 20.026], [9.55, 7.054, 16.288], [4.271, 3.765, 22.268], [0.389, 3.768, 23.742], [6.022, 8.985, 19.681], [5.921, 5.381, 19.706], [5.686, 5.52, 21.785], [3.156, 5.515, 21.98], [2.831, 0.264, 23.79], [2.724, 0.784, 16.472], [6.934, 2.014, 23.368], [8.403, 0.237, 18.338], [8.408, 5.515, 21.98], [6.935, 9.013, 23.368], [5.228, 4.183, 15.932], [1.769, 0.446, 19.554], [9.908, 3.785, 20.231], [8.08, 7.263, 23.792], [5.64, 3.768, 23.74], [5.684, 2.018, 21.782], [3.382, 0.173, 18.399], [1.686, 9.012, 23.369], [1.851, 5.881, 17.899], [4.548, 5.671, 18.124], [1.685, 5.514, 23.37], [4.272, 7.265, 22.269], [9.765, 5.167, 14.124], [5.325, 7.663, 14.988], [1.685, 2.014, 23.368], [0.389, 0.268, 23.741], [4.227, 2.054, 18.211], [9.522, 3.765, 22.268], [9.521, 7.266, 22.268], [0.389, 7.269, 23.744], [0.434, 2.018, 21.784], [2.044, 8.938, 18.034], [9.744, 0.192, 20.124], [8.54, 7.264, 18.238], [0.561, 5.492, 19.605], [3.158, 9.014, 21.98], [6.952, 3.763, 19.404], [5.807, 2.109, 19.629], [8.081, 0.263, 23.79], [1.148, 3.577, 16.446], [0.461, 2.112, 19.744], [4.539, 3.812, 20.185], [2.83, 7.262, 23.792], [3.157, 2.016, 21.979], [7.1, 6.152, 17.269], [8.407, 9.015, 21.98], [5.454, 6.089, 16.295], [2.831, 3.764, 23.793], [4.582, 9.007, 18.234], [9.521, 0.266, 22.267], [4.514, 0.261, 20.125], [3.261, 7.315, 18.584], [1.779, 7.297, 19.98], [4.27, 0.265, 22.267], [5.639, 0.269, 23.741], [0.436, 5.519, 21.785], [8.407, 2.016, 21.978], [5.638, 7.268, 23.743], [0.64, 9.049, 19.665], [0.436, 9.018, 21.784], [9.932, 9.004, 18.026], [8.899, 3.373, 15.934], [6.936, 5.514, 23.369], [5.686, 9.018, 21.785], [4.539, 7.286, 20.173], [7.385, 8.996, 18.092], [8.081, 3.764, 23.792], [10.139, 4.935, 16.129], [1.304, 9.908, 15.231], [3.047, 3.844, 17.559], [4.181, 8.195, 15.469], [2.594, 10.238, 15.6], [6.142, 2.137, 12.916], [0.498, 2.078, 14.076], [0.316, 5.942, 13.856], [0.879, 7.982, 16.23], [0.024, 1.521, 15.991], [1.15, 6.168, 14.973], [9.965, 1.698, 18.099], [8.625, 0.63, 16.2], [1.755, 3.622, 19.272], [9.069, 8.876, 11.448], [3.514, 7.321, 16.358], [0.609, 6.571, 12.662], [7.063, 7.117, 19.752], [6.834, 1.57, 17.834], [7.038, 0.298, 19.904], [3.119, 6.901, 11.762], [9.7, 5.439, 18.145], [6.941, 2.512, 15.965]]}, "structure_after_r2SCAN": {"cell_angstrom": [10.5, 10.5, 29.0], "elements": "O Si Si O O Si Si O O Si O O Si O O O O O Si O O O O O O O O O Si O O Si O O O Si Si O O O Si O O O Si O O Si O O Si Si Si O Si O O O O Si O O Si Si Si O Si Si O O O O O O Hf O Hf Hf O O O O Hf Hf O Hf O O O O O O Hf Hf O O Hf Hf O O Hf O O Hf Hf O O O O Hf Hf O O Hf O O Hf O O O O O Hf O O Hf O Hf O Hf O O O O Hf O O O Hf O O O O Hf O Ce B B B O B Ce Ce O O O O O O O O O O O O Ce", "tags": "0111010000010110100011110101010100000000111101111010001110010101110110011122112221212211122212112211221222211112112111221212121112222212112211211111111111111111111111", "positions_angstrom": [[0.079, 10.281, 7.559], [8.396, 3.125, 11.373], [7.039, 5.648, 10.669], [1.006, 3.548, 9.702], [1.404, 2.57, 7.355], [6.898, 3.247, 8.986], [5.028, 10.358, 6.923], [2.867, 2.865, 5.245], [10.083, 4.404, 7.579], [9.795, 4.608, 5.967], [2.537, 8.238, 8.327], [8.286, 2.888, 9.762], [1.362, 2.436, 5.734], [3.446, 9.698, 15.655], [4.424, 0.334, 10.795], [9.0, 10.304, 5.4], [7.797, 7.003, 10.246], [5.268, 10.115, 8.502], [1.043, 3.939, 8.155], [8.203, 4.44, 5.616], [8.639, 9.107, 8.926], [5.669, 6.098, 11.42], [1.802, 2.117, 11.942], [0.841, 9.075, 10.077], [4.459, 1.349, 6.62], [0.268, 0.164, 12.382], [0.972, 0.906, 5.343], [4.609, 8.166, 10.085], [0.024, 10.211, 5.921], [2.004, 4.669, 11.767], [4.045, 9.175, 6.39], [4.684, 1.944, 10.747], [6.815, 3.069, 7.399], [0.403, 8.743, 5.4], [2.076, 5.134, 7.76], [9.358, 0.05, 8.611], [3.682, 5.298, 7.982], [0.218, 3.483, 5.207], [10.279, 6.094, 5.517], [7.656, 1.917, 5.28], [4.348, 6.705, 10.697], [7.947, 4.686, 11.61], [7.411, 2.17, 12.229], [3.461, 2.87, 10.25], [0.621, 7.326, 6.14], [3.906, 5.62, 9.56], [5.055, 2.392, 12.266], [5.22, 9.648, 10.028], [6.701, 9.476, 10.661], [2.228, 7.192, 5.93], [10.328, 9.905, 11.04], [4.264, 2.882, 6.091], [7.805, 0.562, 6.145], [8.265, 0.832, 7.69], [0.395, 1.774, 12.636], [5.826, 2.249, 9.656], [6.633, 4.819, 9.329], [6.435, 10.212, 6.141], [4.238, 3.925, 7.348], [1.697, 6.243, 11.599], [4.31, 6.599, 7.228], [1.121, 6.586, 10.106], [3.308, 7.849, 6.938], [2.061, 3.317, 10.906], [1.125, 7.832, 9.036], [9.821, 0.618, 10.034], [7.058, 3.302, 5.828], [8.01, 8.59, 10.33], [6.264, 2.243, 14.3], [5.545, 3.432, 5.211], [0.199, 7.421, 7.725], [9.857, 2.775, 11.901], [9.683, 7.568, 20.379], [9.519, 7.379, 16.56], [4.199, 4.056, 22.64], [0.317, 4.059, 24.114], [5.966, 9.292, 20.043], [5.845, 5.678, 20.113], [5.614, 5.811, 22.157], [3.084, 5.806, 22.352], [2.758, 0.555, 24.163], [2.63, 1.119, 16.877], [6.862, 2.305, 23.74], [8.325, 0.577, 18.655], [8.336, 5.806, 22.352], [6.863, 9.304, 23.741], [5.172, 4.446, 16.314], [1.697, 0.722, 19.958], [9.848, 4.073, 20.574], [8.008, 7.554, 24.164], [5.568, 4.059, 24.112], [5.611, 2.309, 22.155], [3.303, 0.46, 18.799], [1.614, 9.304, 23.742], [1.873, 6.086, 18.333], [4.549, 5.974, 18.474], [1.613, 5.805, 23.743], [4.2, 7.556, 22.642], [9.84, 5.443, 14.354], [5.191, 7.994, 15.367], [1.613, 2.305, 23.74], [0.317, 0.559, 24.114], [4.173, 2.338, 18.575], [9.45, 4.056, 22.64], [9.449, 7.558, 22.641], [0.316, 7.56, 24.116], [0.362, 2.31, 22.157], [1.989, 9.231, 18.418], [9.655, 0.491, 20.468], [8.483, 7.575, 18.563], [0.48, 5.765, 19.963], [3.086, 9.305, 22.352], [6.9, 4.075, 19.87], [5.75, 2.421, 20.002], [8.008, 0.555, 24.163], [1.076, 3.926, 16.691], [0.361, 2.363, 20.105], [4.438, 4.116, 20.52], [2.758, 7.553, 24.165], [3.085, 2.308, 22.351], [7.096, 6.492, 17.481], [8.335, 9.306, 22.352], [5.399, 6.373, 16.63], [2.759, 4.055, 24.166], [4.528, 9.309, 18.604], [9.449, 0.557, 22.639], [4.445, 0.554, 20.496], [3.208, 7.6, 18.971], [1.696, 7.582, 20.333], [4.198, 0.557, 22.64], [5.566, 0.56, 24.113], [0.364, 5.81, 22.158], [8.335, 2.307, 22.35], [5.566, 7.559, 24.116], [0.556, 9.334, 20.026], [0.363, 9.309, 22.156], [9.885, 9.268, 18.352], [8.835, 3.723, 16.227], [6.864, 5.805, 23.742], [5.614, 9.309, 22.158], [4.478, 7.576, 20.548], [7.34, 9.327, 18.45], [8.009, 4.055, 24.165], [10.075, 5.255, 16.385], [1.133, 10.286, 15.666], [3.02, 4.14, 17.963], [4.047, 8.472, 15.887], [2.442, 10.57, 16.029], [6.239, 2.266, 12.938], [0.343, 2.098, 14.198], [0.386, 6.225, 14.052], [0.838, 8.3, 16.56], [-0.062, 1.904, 16.225], [1.137, 6.611, 15.187], [9.98, 1.92, 18.389], [8.48, 1.02, 16.511], [1.679, 3.825, 19.59], [9.11, 8.929, 11.471], [3.422, 7.573, 16.771], [0.729, 6.694, 12.805], [6.992, 7.403, 20.037], [6.809, 1.968, 18.211], [6.964, 0.618, 20.237], [3.156, 6.932, 11.762], [9.702, 5.792, 18.434], [6.867, 2.761, 16.244]]}, "run_times": ["melt and quench of 2 cells with the learned potential PET-MAD, 64 runs (166 atoms): 3,548 to 6,232 s each on 4 vCPUs (AMD EPYC, Intel Xeon).", "r²SCAN relaxation, 127 runs (166 atoms): 503 to 9,206 s each on 16 vCPUs (AMD EPYC, Intel Xeon).", "HSE06 single point, 4 runs (166 atoms): 653 to 1,732 s each on 16 vCPUs (AMD EPYC, Intel Xeon)."]}